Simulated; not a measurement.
{"formula": "RbTlGa2I4", "space_group": "P2/m", "property": "spin–orbit splittings at the band edges", "method": {"name": "r²SCAN with spin–orbit coupling", "program": "dft", "known_error": "In our tests on 11 semiconductors with no atom heavier than tellurium, r²SCAN's split-off energies were typically 5% under the measured ones (in Carrier and Wei, arXiv:cond-mat/0403409), while its gaps are usually too narrow, and its spin splittings have had only one test against measurement (Sakano et al., arXiv:1205.3005)."}, "notes": ["The bands, and so the gap, were made self-consistent with spin–orbit coupling, with no atom moved.", "The crystal has an inversion, which with time reversal keeps every level twofold, so no band's spins are split.", "Coordinates of k are in the reciprocal axes of the conventional cell.", "The remaining notes are on the crystal's structure and ground state.", "Without spin–orbit coupling, the gap in r²SCAN+rVV10 of a halide of Tl or Pb is typically about 10% too narrow.", "With spin–orbit coupling a gap in r²SCAN+rVV10 is usually too narrow, so it needn't be nearer the real one than the gap without."], "structure": {"cell": {"a": 8.306, "b": 4.793, "c": 8.451, "beta": 109.08}, "sites": [["Rb", "1a", 0, 0, 0], ["Tl", "1e", 0.5, 0.5, 0], ["Ga", "1f", 0, 0.5, 0.5], ["Ga", "1g", 0.5, 0, 0.5], ["I", "2m", 0.2468, 0, 0.7277], ["I", "2n", 0.2629, 0.5, 0.2762]], "relaxed_in": "r²SCAN+rVV10", "starting_structure": "a calculated one from the Alexandria database"}, "values": {"r²SCAN_gap_without_the_coupling_eV": 2.24, "r²SCAN_gap_with_the_coupling_eV": 1.97, "valence_top_at": "Γ", "conduction_bottom_at": "zone-boundary point k = (0.5, 0.5, −0.5)", "valence_spin_splitting_meV": 0, "valence_spin_splitting_coefficient_α_eV_Å": 0, "conduction_spin_splitting_meV": 0, "conduction_spin_splitting_coefficient_α_eV_Å": 0}, "ground_state": {"method": "r²SCAN+rVV10", "program": "dft", "energy_above_hull_meV_per_atom": 126, "magnetic_order": "none"}, "notes_on_the_results": {"notes": ["Without the coupling, the conduction edge at the zone-boundary point k = (0.5, 0.5, −0.5) has three levels within 941 meV. With it, the second pair of levels there lies 575 meV higher than the first, and the third 1.16 eV higher. The closest fit to one threefold level has a split-off energy of 577 meV. That doesn't count as a value, since levels so far apart may be unrelated, and fit by chance.", "Without the coupling, the valence edge isn't a threefold level that lies clear of the other bands, so it gets no split-off energy."]}, "run_times": {"this_property": ["r²SCAN single point, 2 runs (8 atoms): 9 s (32 k-points) and 21 s (120 k-points) on 4 vCPUs (Intel Xeon).", "r²SCAN single point with band energies (8 atoms, 32 k-points, bands at 88 k-points): 10 s on 16 vCPUs (Intel Xeon).", "r²SCAN single point with band energies (8 atoms, 32 k-points, bands at 33 k-points): 20 s on 4 vCPUs (Intel Xeon).", "r²SCAN+SOC single point with band energies (8 atoms, 32 k-points, with a search for the band edges over many further k-points): 18 s on 16 vCPUs (Intel Xeon).", "Together these used 11 vCPU-minutes."]}}